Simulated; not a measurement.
{"formula": "CaCoGa3", "space_group": "Pnma", "property": "altermagnetism and spin splitting", "method": {"name": "r²SCAN", "program": "dft", "known_error": "Its classing of a given order agreed with a second analysis for all 137 antiferromagnets in our tests, so it is as sure as the calculated order and structure."}, "notes": ["The remaining notes are on the crystal's structure and ground state.", "r²SCAN puts the magnetic metals Cr, Fe and Co too low in energy beside many of their compounds, so one that has been made can seem unstable, most of all where that element is among its competing phases.", "r²SCAN can give a metal moments that are too large, or that the real one lacks, and can choose the wrong order."], "structure": {"cell": {"a": 8.199, "b": 4.059, "c": 10.573}, "sites": [["Ca", "4c", 0.19, 0.25, 0.0082], ["Co", "4c", 0.1067, 0.25, 0.3524], ["Ga", "4c", 0.0545, 0.25, 0.5801], ["Ga", "4c", 0.3584, 0.25, 0.7231], ["Ga", "4c", 0.3794, 0.25, 0.2814]], "relaxed_in": "r²SCAN", "starting_structure": "a calculated one from the Alexandria database"}, "values": {"is_altermagnet": false, "largest_spin_moment_within_a_sphere_μB": 0.84}, "ground_state": {"method": "r²SCAN", "program": "dft", "energy_above_hull_meV_per_atom": 75, "magnetic_order": "antiferromagnetic"}, "notes_on_the_results": {"notes": ["In the calculated order, spins are opposed in all of the Co–Co pairs at 4.06 Å and in half at 4.11 Å. The real crystal's pattern can be another.", "It isn't an altermagnet, since a translation takes one spin's atoms to the other's, which makes the two spins' bands the same at every k-point. None of the orders that were searched is one."]}}